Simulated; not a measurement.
{"formula": "C9H9N3O5", "space_group": "P-1", "property": "relaxed structure and formation energy", "method": {"name": "r²SCAN+rVV10", "program": "dft", "known_error": "On molecular and organic crystals with hydrogen in our tests, none with a Hubbard U, it put 14 formation energies 0.1 eV per atom below their measured enthalpies, and made volumes 5% too small, on average. Its competing phases and elements may have used any of our builds. Put on one zero, their energies agreed within 0.13 meV per atom in nine of ten, but about one magnetic run in fifty ended in another state."}, "notes": ["The hull is built from a list of measured and predicted phases of these elements, in the same method. Most of those were relaxed by a learned potential and then loosely by DFT, which in a few left the potential's cell as it was.", "The formation energy leaves out zero-point energy, which matters with so much hydrogen, and in our tests those of compounds rich in N–H bonds lay 0.06 to 0.19 eV per atom below their measured enthalpies.", "The cohesive energy is relative to free atoms, and not to free molecules.", "An organic compound can lie far above the hull and still keep, since its bonds change only over high barriers.", "The groups are judged by their atoms' distances, and leave out bonds to metals.", "A label such as C1 counts that element's sites, in the structure's order.", "The formation energy is relative to graphite, H₂ molecules, O₂ molecules and N₂ molecules.", "Our list of phases has no other structure of this formula, so none was compared.", "In a crystal of molecules, the gap in r²SCAN+rVV10 was typically 35 to 45% narrower than by G₀W₀ in our tests."], "values": {"formation_energy_eV_per_atom": -0.197, "energy_above_hull_meV_per_atom": 439, "cohesive_energy_eV_per_atom": 4.78, "band_gap_eV": 2.19, "gap_is_direct": false, "least_direct_gap_eV": 2.23, "density_g_per_cm3": 1.64, "volume_Å3_per_atom": 9.31, "magnetic_order": "none", "covalent_groups_of_non_metals_per_formula_unit": {"C9H9N3O5": 1}, "dimensions_of_bonding": 0, "is_polar": false, "nearest_neighbours_Å": {"H–N": 1.02, "C–H": 1.08, "O–N": 1.22, "C–O": 1.24, "C–C": 1.38}, "neighbours": {"C1": "3 H at 1.09 Å and 1 C at 1.52 Å", "C2": "2 H at 1.09 Å (109° apart), 1 N at 1.46 Å and 1 C at 1.52 Å (N–C–C 111°)", "C3, C4 and C9": "1 H at 1.08 Å and 2 C at 1.38 to 1.39 Å (C–C–C 116 to 119°)", "C5 and C8": "2 C at 1.38 to 1.39 Å and 1 N at 1.47 Å", "C6": "3 C (2 at 1.39 and 1 at 1.50 Å)", "C7": "1 O at 1.24 Å, 1 N at 1.33 Å (O–C–N 124°) and 1 C at 1.50 Å", "H1, H2, H3, H5, H6, H7, H8 and H9": "1 C at 1.08 to 1.09 Å", "H4": "1 N at 1.02 Å, facing 1 O at 1.86 Å (N–H···O 159°)", "O1, O2, O3 and O5": "1 N at 1.22 to 1.23 Å", "O4": "1 C at 1.24 Å", "N1": "1 H at 1.02 Å and 2 C at 1.33 and 1.46 Å (C–N–C 121°)", "N2 and N3": "2 O at 1.22 to 1.23 Å (124 to 125° apart) and 1 C at 1.47 Å"}, "lowest_mixture_of_other_formulas": [{"formula": "NH4HCO3", "space_group": "Pccn", "share_of_atoms": 0.577, "formation_energy_eV_per_atom": -0.965, "structure_is_from": "the Materials Project"}, {"formula": "C", "share_of_atoms": 0.279}, {"formula": "NH4CH2O2N", "space_group": "Ibam", "share_of_atoms": 0.106, "formation_energy_eV_per_atom": -0.731, "structure_is_from": "the Materials Project"}, {"formula": "N2", "space_group": "P4_2/mnm", "share_of_atoms": 0.038, "formation_energy_eV_per_atom": -0.047, "structure_is_from": "the Materials Project"}], "energy_above_that_mixture_meV_per_atom": 439}, "structure": {"cell": {"a": 4.745, "b": 9.993, "c": 10.656, "alpha": 103.88, "beta": 97.66, "gamma": 93.01}, "sites": [["C", "2i", 0.0081, 0.4353, 0.3138], ["C", "2i", 0.0436, 0.2827, 0.3023], ["C", "2i", 0.0539, 0.8606, 0.3492], ["C", "2i", 0.0969, 0.1745, 0.8851], ["C", "2i", 0.0834, 0.8882, 0.2295], ["C", "2i", 0.1705, 0.2319, 0.6451], ["C", "2i", 0.2332, 0.2621, 0.52], ["C", "2i", 0.3146, 0.2677, 0.8756], ["C", "2i", 0.3573, 0.2966, 0.7585], ["H", "2i", 0.0197, 0.4591, 0.2198], ["H", "2i", 0.0715, 0.1515, 0.9772], ["H", "2i", 0.1188, 0.7821, 0.7736], ["H", "2i", 0.1886, 0.7596, 0.5533], ["H", "2i", 0.2005, 0.5402, 0.6586], ["H", "2i", 0.1749, 0.4994, 0.3875], ["H", "2i", 0.2027, 0.9127, 0.4353], ["H", "2i", 0.2541, 0.2582, 0.2786], ["H", "2i", 0.4683, 0.631, 0.2456], ["O", "2i", 0.2734, 0.5982, 0.0173], ["O", "2i", 0.3365, 0.0122, 0.1176], ["O", "2i", 0.4416, 0.3279, 0.0994], ["O", "2i", 0.4816, 0.2987, 0.5113], ["O", "2i", 0.4916, 0.0324, 0.3225], ["N", "2i", 0.013, 0.2454, 0.4241], ["N", "2i", 0.3201, 0.9853, 0.2228], ["N", "2i", 0.5085, 0.3376, 0.995]], "relaxed_in": "r²SCAN+rVV10", "before_relaxation": {"source": "a measured one from the Crystallography Open Database", "space_group": "P-1", "cell": {"a": 4.854, "b": 10.488, "c": 10.851, "alpha": 101.49, "beta": 97.84, "gamma": 95.25}, "sites": [["C", "2i", 0.0206, 0.4332, 0.3119], ["C", "2i", 0.0418, 0.2913, 0.3082], ["C", "2i", 0.0555, 0.8591, 0.351], ["C", "2i", 0.0873, 0.172, 0.8764], ["C", "2i", 0.089, 0.8874, 0.2352], ["C", "2i", 0.1682, 0.2312, 0.6427], ["C", "2i", 0.2307, 0.2634, 0.5202], ["C", "2i", 0.3044, 0.2623, 0.8673], ["C", "2i", 0.351, 0.2925, 0.7535], ["H", "2i", 0.0418, 0.4516, 0.2303], ["H", "2i", 0.0608, 0.152, 0.9541], ["H", "2i", 0.1035, 0.7612, 0.7572], ["H", "2i", 0.1513, 0.7677, 0.5563], ["H", "2i", 0.1592, 0.5465, 0.668], ["H", "2i", 0.1655, 0.4855, 0.3758], ["H", "2i", 0.1803, 0.8997, 0.4241], ["H", "2i", 0.2217, 0.2707, 0.2856], ["H", "2i", 0.4983, 0.6473, 0.2494], ["O", "2i", 0.2928, 0.6034, 0.0261], ["O", "2i", 0.3469, 0.0119, 0.1269], ["O", "2i", 0.4325, 0.3138, 0.0856], ["O", "2i", 0.4759, 0.2928, 0.5085], ["O", "2i", 0.4911, 0.0292, 0.3254], ["N", "2i", 0.0132, 0.2573, 0.4298], ["N", "2i", 0.3248, 0.9842, 0.2289], ["N", "2i", 0.4969, 0.3287, 0.9848]]}}, "measured": ["Measured at an unlisted temperature: a = 4.854 Å, b = 10.488 Å, c = 10.851 Å, α = 101.49°, β = 97.84° and γ = 95.25° (Xu and Cheng, Acta Crystallographica E, 2011; COD 2229850). The relaxed volume is 9.0% smaller. In the measured cell, the relaxed fractional coordinates put every atom but H within 0.19 Å of its measured place, and every H within 0.26 Å. A measured place of H is often rough, above all where it was found with X-rays, which hardly see H and put it too near the atom that it is bonded to."], "notes_on_the_results": {"notes": ["DFT reaches this structure both by itself and after a learned potential has taken the relaxation's first steps. No distortion of lower symmetry was looked for, except any that an order of spins or orbitals brings, so the crystal may be unstable against one.", "Its volume ends 9% smaller than in the measured structure from which it began. The calculation leaves out thermal and zero-point expansion.", "The strongest bonds, judged by their lengths, form separate C₉H₉O₅N₃ groups, and the shortest contact between those is H–O at 1.86 Å. Between atoms other than H it is O–N at 2.83 Å.", "No moments survive from a start with parallel spins.", "The band gap is indirect, from the zone-boundary point k = (0, 0.5, −0.5) to the zone-boundary point k = (0.5, 0, 0). The least direct gap lies at the zone-boundary point k = (0.5, −0.5, 0). Here k is in the reciprocal axes of the conventional cell."]}, "run_times": {"relaxation_and_ground_state": ["The learned potential PET-MAD, first guess at the structure, which DFT may not use (52 atoms): 30 s on 4 vCPUs (AMD EPYC).", "r²SCAN+rVV10 single point, 2 runs (52 atoms, 20 k-points, spin-polarised): 10 to 11 s each on 16 vCPUs.", "r²SCAN+rVV10 relaxation, 5 runs (52 atoms): from 15 s (20 k-points, 2 steps) to 46 s (20 k-points, 13 steps) on 16 vCPUs (Intel Xeon), summing to 2.3 min.", "r²SCAN+rVV10 single point with band energies, 2 runs (52 atoms, 20 k-points): 10 s (bands at 36 k-points) and 18 s (bands at 92 k-points) on 16 vCPUs (Intel Xeon).", "Together these used 52 vCPU-minutes."]}}